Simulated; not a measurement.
{"formula": "HfPdPtCu", "space_group": "I-4m2", "property": "orbital make-up of the electronic states", "method": {"name": "r²SCAN, with Löwdin's projections of the states", "program": "our DFT code", "known_error": "In our tests on 61 crystals, our DFT code and VASP agreed within 0.05 eV on a centre and 1 point on a share nine times in ten, but another choice of orbitals often changes a share by 10 to 60% of itself, and typically moves a centre by 0.1 eV, or by 0.3 for an early metal's d and 0.7 for a metal's p."}, "notes": ["Our DFT code projects the states on free atoms' orbitals, made orthogonal by Löwdin's method, and our own script averages over energy, so counts and shares are approximate.", "A shell's centre is the mean energy of the middle 80% of its filled states, over all its element's atoms, and its marks are the means around their 10% and 90% points. Its count includes its share of the bonds, so a formally empty shell has one too.", "Energies are from the Fermi level, and states are counted down to −12 eV, or −17 for Hf 5d. A shell may have gaps between its marks, so its centre is a mean and needn't be a level. Weight in a distant band can pull a mark far out, and the centre too.", "Densities of states are of both spins, and are converged to about 5%, except beside narrow peaks and in dips. Those at the Fermi level are averaged over about 0.1 eV, so beside a steep edge they take in its tail.", "The rest of the states lies in shells that aren't named, such as most elements' outer s, or in no orbital, as between the atoms. Most metals' empty p shells aren't projected on, so their neighbours' counts and shares take in part of that weight.", "These states are calculated without spin–orbit coupling, which would split Hf 5d and Pt 5d."], "structure": {"cell": {"a": 3.991, "c": 7.715}, "sites": [["Hf", "2a", 0, 0, 0], ["Pd", "2c", 0, 0.5, 0.25], ["Pt", "2d", 0, 0.5, 0.75], ["Cu", "2b", 0, 0, 0.5]], "relaxed_in": "r²SCAN", "starting_structure": "a calculated one from the Open Quantum Materials Database"}, "values": {"filled_shells": {"Hf 5d": {"electrons_per_atom": 3.0, "centre_eV": -3.3, "lower_mark_eV": -5.8, "upper_mark_eV": -0.5}, "Pd 4d": {"electrons_per_atom": 9.2, "centre_eV": -3.7, "lower_mark_eV": -5.5, "upper_mark_eV": -1.9}, "Pt 5d": {"electrons_per_atom": 9.0, "centre_eV": -3.83, "lower_mark_eV": -5.5, "upper_mark_eV": -1.9}, "Cu 3d": {"electrons_per_atom": 9.7, "centre_eV": -2.99, "lower_mark_eV": -4.5, "upper_mark_eV": -1.9}}, "states_at_the_fermi_level_per_eV_per_atom": 0.35, "mean_states_per_eV_per_atom_in_ranges_from_the_fermi_level": {"−1.5 to 0 eV": 0.43, "−0.3 to 0 eV": 0.37, "0 to 0.3 eV": 0.33, "0 to 1.5 eV": 0.46}, "shares_at_the_fermi_level_percent": {"Hf 5d": 48, "Pt 5d": 8, "Cu 3d": 7, "Pd 4d": 7, "the rest": 31}, "states_at_the_fermi_level_per_eV_per_atom_of_its_element": {"Hf 5d": 0.67, "Pd 4d": 0.093, "Pt 5d": 0.11, "Cu 3d": 0.095}}, "ground_state": {"method": "r²SCAN", "program": "our DFT code", "energy_above_hull_meV_per_atom": 15, "magnetic_order": "none"}, "notes_on_the_results": {"notes": ["Within 1.5 eV of the Fermi level the density of states, per eV and atom and averaged over about 0.1 eV, is highest (1.03) at the lower end of that range. Within 1.5 eV of the Fermi level it is lowest (0.21) at +0.75 eV."]}, "run_times": {"this_property": ["Our DFT code, r²SCAN single point with density of states (4 atoms, 10×10×10 k-mesh, 19×19×19 k-mesh for the density of states): 33 s on 4 vCPUs (AMD EPYC)."]}}